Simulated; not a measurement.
{"formula": "CeMgSn", "space_group": "Pnma", "property": "electric field gradients and quadrupole couplings", "method": {"name": "r²SCAN", "program": "dft", "known_error": "In our tests on 74 crystals, none a known magnet or with a U, 83 quadrupole couplings lay typically 10% from the measured ones, but small ones can be far off, and in four salts with nearly degenerate d orbitals Fe's Mössbauer splittings were mostly 1.6 to 3 times too large."}, "notes": ["The gradients are for atoms at rest. Vzz is the tensor's principal value of largest size. A coupling is the size of eQVzz/h, for the isotope's tabulated quadrupole moment Q (Stone, IAEA, INDC(NDS)-0833, 2021).", "Spin–orbit coupling is left out, which can move the gradients at and beside Ce and Sn. In our tests it moved some heavy elements' by next to nothing, and Bi's in Bi₂Se₃ by over half.", "The gradients are those of the magnetic state, whose order, uneven filling of the orbitals or slight distortion can give a site a gradient or an asymmetry that the structure's symmetry forbids. Where it makes a site's atoms differ, the largest is given. An NQR line leaves out the hyperfine field of that order, which would split it.", "The remaining notes are on the crystal's structure and ground state.", "r²SCAN leaves the 4f electron of trivalent Ce at the Fermi level, which can make an insulator a metal. A partly filled 4f shell has several states in r²SCAN, and a calculation can end in one that is up to 0.1 eV per atom above the lowest.", "r²SCAN can give a metal moments that are too large, or that the real one lacks, and can choose the wrong order."], "caution": "Some of these results are doubtful; see the notes after them.", "structure": {"cell": {"a": 7.879, "b": 4.646, "c": 9.079}, "sites": [["Ce", "4c", 0.0189, 0.25, 0.1769], ["Mg", "4c", 0.1529, 0.25, 0.5647], ["Sn", "4c", 0.2766, 0.25, 0.8812]], "relaxed_in": "r²SCAN", "starting_structure": "a calculated one from the Materials Project"}, "values": {"sites": {"Ce": {"Vzz_1e21_V_per_m2": null}, "Mg": {"Vzz_1e21_V_per_m2": -0.52, "asymmetry": 0.91, "Vzz_axis": "at 56° to its shortest bond (to Sn)", "isotope": "25Mg", "quadrupole_coupling_size_MHz": 2.49, "highest_NQR_line_MHz": 0.667}, "Sn": {"Vzz_1e21_V_per_m2": 11.8, "asymmetry": 0.15}}}, "ground_state": {"method": "r²SCAN", "program": "dft", "energy_above_hull_meV_per_atom": 7, "magnetic_order": "ferromagnetic", "kind_of_order_is_decided_in_this_method": false}, "notes_on_the_results": {"notes": ["In 10²¹ V/m², Vzz comes out as −4.2 (asymmetry 0.49) at Ce. That isn't given as a value, since the f shell may be partly filled, and this calculation can't be relied on for which of its orbitals are filled.", "At Sn, a coarser mesh of k-points may change the gradient by up to a quarter, or by 0.04 × 10²¹ V/m² where it is small.", "Where the asymmetry is near 1, Vzz's sign and axis say little.", "The remaining notes are on the crystal's structure and ground state.", "The crystal lies 7 meV per atom above another structure of this formula, one from the Materials Project in space group Pnma, which starts out like this one and relaxes to a lower minimum.", "The lower structure of this formula is probably the crystal itself, calculated on other k-points, so the energy above the hull may be only their error."]}, "run_times": {"this_property": ["r²SCAN single point with electric field gradients, 2 runs (12 atoms, spin-polarised): 3.7 min (280 k-points) and 11 min (588 k-points) on 16 vCPUs (AMD EPYC)."]}}